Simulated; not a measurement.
{"formula": "Mg2RuSn", "space_group": "P6_3/mmc", "property": "electric field gradients and quadrupole couplings", "method": {"name": "r²SCAN", "program": "dft", "known_error": "In our tests on 74 crystals, 83 quadrupole couplings of various elements lay typically 10% from the measured ones, and within 25% four times in five, though small ones can be far off."}, "notes": ["The gradients are for atoms at rest. Vzz is the tensor's principal value of largest size. A coupling is the size of eQVzz/h, for the isotope's tabulated quadrupole moment Q (Stone, IAEA, INDC(NDS)-0833, 2021).", "Spin–orbit coupling is left out, which can move the gradients at and beside Sn. In our tests it moved some heavy elements' by next to nothing, and Bi's in Bi₂Se₃ by over half."], "caution": "Some of these results are doubtful; see the notes after them.", "structure": {"cell": {"a": 4.543, "c": 8.645}, "sites": [["Mg", "4f", "1/3", "2/3", 0.5761], ["Ru", "2c", "1/3", "2/3", 0.25], ["Sn", "2b", 0, 0, 0.25]], "relaxed_in": "r²SCAN", "starting_structure": "a calculated one from the Alexandria database"}, "values": {"sites": {"Mg": {"Vzz_1e21_V_per_m2": -0.71, "asymmetry": 0.0, "Vzz_axis": "along c (along its bonds to Mg and Ru)", "isotope": "25Mg", "quadrupole_coupling_size_MHz": 3.42, "highest_NQR_line_MHz": 1.02}, "Ru": {"Vzz_1e21_V_per_m2": -1.0, "asymmetry": 0.0, "isotope": "101Ru", "quadrupole_coupling_size_MHz": 11.2, "highest_NQR_line_MHz": 3.35}, "Sn": {"Vzz_1e21_V_per_m2": 29.1, "asymmetry": 0.0}}}, "ground_state": {"method": "r²SCAN", "program": "dft", "energy_above_hull_meV_per_atom": 32, "magnetic_order": "none"}, "notes_on_the_results": {"notes": ["At Ru and Sn, a coarser mesh of k-points may change the gradient by up to a quarter, or by 0.04 × 10²¹ V/m² where it is small."]}, "run_times": {"this_property": ["r²SCAN single point with electric field gradients (8 atoms, 3,240 k-points): 11 s on 16 vCPUs (AMD EPYC).", "r²SCAN single point with electric field gradients (8 atoms, 1,568 k-points): 23 s on 4 vCPUs (AMD EPYC).", "Together these used 4.5 vCPU-minutes."]}}